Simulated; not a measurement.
{"formula": "La2MgNiO6", "space_group": "R-3", "property": "point defect", "of": {"defect": "F on O's site"}, "method": {"name": "r²SCAN supercell at one k-point, searched from several starting structures in PBEsol, corrected for its size, and set against HSE06's band edges", "program": "VASP 6.6.1, with our DFT code for the band edges and the permittivity, and pydefect 0.10.1 for the correction"}, "notes": ["Charges from +1 to −1 were calculated, in a supercell of 80 atoms whose images lie 10.8 Å apart. There, at one mean-value k-point, away from Γ, VASP relaxed ten defect structures with PBEsol, and then, with r²SCAN, the best at each charge that the defect held. A relaxation stops, often at its first step in the second functional, once it is predicted to gain under 4 meV more in the first or 8 meV in the second, and that gain is counted. One that runs out of steps may have up to 50 meV left. The size correction (after Kumagai and Oba) uses a static permittivity of 22 to 27 by axis.", "Only the nearest neighbours are listed, so longer bonds may be left out. The host's Ni may turn high-spin beside a defect, which wasn't sought, so lower states may have been missed.", "The remaining notes are on the crystal's structure and ground state.", "The gap in r²SCAN is typically 20 to 30% too narrow, by our tests."], "caution": "Some of these results are doubtful; see the notes after them.", "values": {"stable_charges": null, "transition_levels": null, "formation_energy_with_fermi_level_at_valence_band_top_eV": null, "formation_energy_with_fermi_level_in_mid_gap_eV": null}, "structure": {"cell": {"a": 5.474, "c": 13.174}, "sites": [["La", "6c", 0, 0, 0.2508], ["Mg", "3a", 0, 0, 0], ["Ni", "3b", 0, 0, 0.5], ["O", "18f", 0.0152, 0.4572, 0.2475]], "relaxed_in": "r²SCAN", "starting_structure": "a calculated one from the Materials Project"}, "ground_state": {"method": "r²SCAN", "program": "our DFT code", "energy_above_hull_meV_per_atom": 0, "magnetic_order": "none"}, "notes_on_the_results": {"notes": ["The band edges are HSE06's, by our DFT code, 2.7 eV apart. Aligned by the mean electrostatic potential, HSE06's valence-band top lies 0.65 eV below r²SCAN's, and its conduction-band bottom 0.47 eV above r²SCAN's, whose gap is 1.55 eV with the supercell's settings. Unless it is said below, a deep level stays put while those edges move, so its depth changes by that edge's shift.", "The defect's levels aren't settled, since at a charge of −1 a run didn't finish or didn't settle.", "The study goes on without counting those runs of the defect, so none of the numbers below is settled. As the Fermi level rises through the gap, the defect's charge goes from +1 to 0. (+1/0) lies 1.56 eV above the valence-band top and 1.12 eV below the conduction-band bottom. A missing state could only deepen the donor level.", "At a charge of +1, it has 1 Ni at 2.00 Å, 1 Mg at 2.01 Å and 3 La at 2.55 to 2.80 Å, where O had 1 Ni at 1.87 Å, 1 Mg at 2.02 Å and 3 La at 2.46 to 2.74 Å. At a charge of 0, with one unpaired electron and 76% of the atoms' spin on one Ni, it has 1 Mg at 1.94 Å, 1 Ni at 2.12 Å and 3 La at 2.49 to 2.80 Å, where O had 1 Ni at 1.87 Å, 1 Mg at 2.02 Å and 3 La at 2.46 to 2.74 Å.", "Formation energy, not settled: 0.51 eV with the Fermi level in mid-gap (−0.83 eV at the valence-band top and 0.73 eV at the conduction-band bottom), under the conditions of growth that favour the defect most, with chemical potentials, counted from the elements at 0 K, of −3.70 eV for F and −1.10 eV for O, in equilibrium with solid MgO from the Materials Project, solid LaNiO₃ from the Materials Project and solid LaOF from the Materials Project. Where the energy is below zero, the defect would form until it had moved the Fermi level.", "At a charge of 0 the defect can capture a hole from the valence-band top, which frees 1.56 eV. Its luminescence isn't settled, since its levels aren't, so these numbers are only for information. The atoms then move, by 2.5 amu^½ Å in mass-weighted distance, and give 0.80 eV to phonons, so the emission peaks at 0.76 eV. Of that relaxation, 0.22 eV is the correction for the cell's size, mostly for the ions' polarisation beyond it. The motion and its forces are only those within the cell. By the forces that set off that motion, the phonons' mean energy is 56 meV, and so the Huang–Rhys factor is 14. That makes the band 0.50 eV wide at half its height in the cold, and 0.56 eV at 300 K. The two states' parabolas cross 0.18 eV up, which is the classical barrier to capture without light. Any error in HSE06's gap passes into these energies.", "At a charge of −1 at least one starting structure didn't settle, or rearranged the whole cell, and is left out. At a charge of −1 the extra electrons spread widely from each of the search's usual starting structures that settled in PBEsol, whose conduction band lies too low. So four distorted starting structures were relaxed again at a k-point where that band lies 0.14 eV higher. None gave a settled structure with those electrons localised in the gap. A DX centre isn't ruled out."], "on_the_method": {"known_error": "Twenty donors' levels were 0.15 eV from measured ones on average, but the seven deeper than 0.1 eV were 0.4 off and the worst 1.4; formation energies were 0.5 eV off for Schottky and Frenkel pairs, nearly all in halides, and a like calculation of neutral oxygen vacancies was 0.8 eV off."}}, "run_times": {"this_property": ["Our DFT code, r²SCAN single point (10 atoms, 98 k-points): 15 s on 4 vCPUs (Intel Xeon).", "Our DFT code, HSE06 single point with band energies (10 atoms, 98 k-points, bands at 1 k-point): 42 s on 16 vCPUs (Intel Xeon).", "Our DFT code, r²SCAN single point with band energies (10 atoms, 162 k-points, bands at 4 k-points): 8 s on 4 vCPUs (Intel Xeon).", "Our DFT code, r²SCAN DFPT Γ-point phonons, permittivity and Born charges with their ground state (10 atoms, 5×5×5 k-mesh, further k-points of its own for the field's response): 14 s on 16 vCPUs (AMD EPYC).", "pydefect, finite-size charge corrections, 11 runs: 2 to 4 s each on 4 vCPUs (AMD EPYC), summing to 31 s.", "Its runs, timed or not, include those on the perfect crystal, and any on an element, but not those behind its hull of competing phases."]}}